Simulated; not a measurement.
{"formula": "Mg2ZnTeO6", "space_group": "R3", "property": "orbital make-up of the electronic states", "method": {"name": "r²SCAN, with Löwdin's projections of the states", "program": "our DFT code", "known_error": "In our tests on 61 crystals, our DFT code and VASP agreed within 0.05 eV on a centre and 1 point on a share nine times in ten, but another choice of orbitals often changes a share by 10 to 60% of itself, and typically moves a centre by 0.1 eV, or by 0.3 for an early metal's d and 0.7 for a metal's p."}, "notes": ["Our DFT code projects the states on free atoms' orbitals, made orthogonal by Löwdin's method, and our own script averages over energy, so counts and shares are approximate.", "A shell's centre is the mean energy of the middle 80% of its filled states, over all its element's atoms, and its marks are the means around their 10% and 90% points. Its count includes its share of the bonds, so a formally empty shell has one too.", "What a shell has below the lowest energy that is counted, as in the 2s bands of N, O and F, is left out, so its count can be short.", "In our tests against measurement (in arXiv:1505.05245 and arXiv:2007.11150), r²SCAN put the d states of Zn and Cd 1.6 to 3.2 eV too high.", "Energies are from the valence-band top, and states are counted down to −12 eV, or −17 for Zn 3d and Te 5s. A shell may have gaps between its marks, so its centre is a mean and needn't be a level. Weight in a distant band can pull a mark far out, and the centre too.", "The shares of the highest filled and the lowest empty state are means over any states that are degenerate with them. Those within 0.3 eV can differ, since a flatter band nearby can outweigh that state.", "These states are calculated without spin–orbit coupling, which would split Te 5p.", "The remaining notes are on the crystal's structure and ground state.", "The gap in r²SCAN is typically 20 to 30% too narrow, by our tests."], "caution": "Some of these results are doubtful; see the notes after them.", "values": {"filled_shells": {"Zn 3d": {"electrons_per_atom": 9.9, "centre_eV": -3.97, "lower_mark_eV": -5.0, "upper_mark_eV": -2.0}, "Te 5s": {"electrons_per_atom": 0.7, "centre_eV": -9.23, "lower_mark_eV": -9.5, "upper_mark_eV": -7.7}, "Te 5p": {"electrons_per_atom": 1.2, "centre_eV": -5.17, "lower_mark_eV": -5.9, "upper_mark_eV": -3.0}, "O 2p": {"electrons_per_atom": 5.2, "centre_eV": -2.25, "lower_mark_eV": -5.4, "upper_mark_eV": -0.4}}, "shares_within_0.3_eV_of_the_valence_band_top_percent": {"O 2p": 88, "Zn 3d": 10, "the rest": 2}, "shares_within_0.3_eV_of_the_conduction_band_bottom_percent": {"O 2p": 30, "Te 5s": 20, "the rest": 49}, "shares_of_the_highest_filled_state_percent": {"O 2p": 87, "Zn 3d": 11, "the rest": 1}, "shares_of_the_lowest_empty_state_percent": {"O 2p": 27, "Te 5s": 20, "the rest": 54}}, "structure": {"cell": {"a": 5.161, "c": 13.894}, "sites": [["Mg", "3a", 0, 0, 0], ["Mg", "3a", 0, 0, 0.49], ["Zn", "3a", 0, 0, 0.2162], ["Te", "3a", 0, 0, 0.6953], ["O", "9b", 0.001, 0.7099, 0.6043], ["O", "9b", 0.0299, 0.3351, 0.7639]], "relaxed_in": "r²SCAN", "starting_structure": "a calculated one from the Alexandria database"}, "ground_state": {"method": "r²SCAN", "program": "our DFT code", "energy_above_hull_meV_per_atom": 25, "magnetic_order": "none"}, "notes_on_the_results": {"notes": ["The rest of the states lies in shells that aren't named, such as most elements' outer s, or in no orbital, as between the atoms. At the conduction-band bottom it is so large that the named shells are a poor description. Most metals' empty p shells aren't projected on, so their neighbours' counts and shares take in part of that weight."]}, "run_times": {"this_property": ["Our DFT code, r²SCAN single point with density of states (10 atoms, 6×6×6 k-mesh, 13×13×13 k-mesh for the density of states): 18 s on 16 vCPUs (AMD EPYC)."]}}